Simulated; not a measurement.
{"formula": "NaSnN", "space_group": "P6_3mc", "property": "orbital make-up of the electronic states", "method": {"name": "r²SCAN+rVV10, with Löwdin's projections of the states", "program": "our DFT code", "known_error": "In our tests on 61 crystals, our DFT code and VASP agreed within 0.05 eV on a centre and 1 point on a share nine times in ten, but another choice of orbitals often changes a share by 10 to 60% of itself, and typically moves a centre by 0.1 eV, or by 0.3 for an early metal's d and 0.7 for a metal's p."}, "notes": ["Our DFT code projects the states on free atoms' orbitals, made orthogonal by Löwdin's method, and our own script averages over energy, so counts and shares are approximate.", "A shell's centre is the mean energy of the middle 80% of its filled states, over all its element's atoms, and its marks are the means around their 10% and 90% points. Its count includes its share of the bonds, so a formally empty shell has one too.", "What a shell has below the lowest energy that is counted, as in the 2s bands of N, O and F, is left out, so its count can be short.", "Energies are from the valence-band top, and states are counted down to −12 eV, or −17 for Sn 5s. A shell may have gaps between its marks, so its centre is a mean and needn't be a level. Weight in a distant band can pull a mark far out, and the centre too.", "The shares of the highest filled and the lowest empty state are means over any states that are degenerate with them. Those within 0.3 eV can differ, since a flatter band nearby can outweigh that state.", "These states are calculated without spin–orbit coupling, which would split Sn 5p.", "The remaining notes are on the crystal's structure and ground state.", "One of its competing phases is an azide, and r²SCAN makes azides too stable beside N₂. So an azide can seem stable though the real one would release energy by giving off N₂.", "The gap in r²SCAN+rVV10 is typically 20 to 30% too narrow, by our tests."], "caution": "Some of these results are doubtful; see the notes after them.", "values": {"filled_shells": {"Sn 5s": {"electrons_per_atom": 1.4, "centre_eV": -5.68, "lower_mark_eV": -11.6, "upper_mark_eV": -0.4}, "Sn 5p": {"electrons_per_atom": 1.8, "centre_eV": -2.34, "lower_mark_eV": -5.5, "upper_mark_eV": -0.3}, "N 2p": {"electrons_per_atom": 4.3, "centre_eV": -2.53, "lower_mark_eV": -6.0, "upper_mark_eV": -0.4}}, "shares_within_0.3_eV_of_the_valence_band_top_percent": {"N 2p": 51, "Sn 5p": 29, "Sn 5s": 14, "the rest": 7}, "shares_within_0.3_eV_of_the_conduction_band_bottom_percent": {"Sn 5p": 33, "N 2p": 16, "Sn 5s": 9, "the rest": 42}, "shares_of_the_highest_filled_state_percent": {"Sn 5p": 49, "Sn 5s": 29, "N 2p": 21, "the rest": 1}, "shares_of_the_lowest_empty_state_percent": {"Sn 5p": 24, "Sn 5s": 11, "N 2p": 1, "the rest": 64}}, "structure": {"cell": {"a": 3.32, "c": 10.806}, "sites": [["Na", "2b", "1/3", "2/3", 0], ["Sn", "2a", 0, 0, 0.2443], ["N", "2b", "1/3", "2/3", 0.6456]], "relaxed_in": "r²SCAN+rVV10", "starting_structure": "a measured one from the Crystallography Open Database"}, "ground_state": {"method": "r²SCAN+rVV10", "program": "our DFT code", "energy_above_hull_meV_per_atom": 0, "magnetic_order": "none"}, "notes_on_the_results": {"notes": ["The rest of the states lies in shells that aren't named, such as most elements' outer s, or in no orbital, as between the atoms. At the conduction-band bottom it is so large that the named shells are a poor description. Most metals' empty p shells aren't projected on, so their neighbours' counts and shares take in part of that weight."]}, "run_times": {"this_property": ["Our DFT code, r²SCAN+rVV10 single point with density of states (6 atoms, 243 k-points, 1,805-point k-mesh for the density of states): 19 s on 4 vCPUs (AMD EPYC)."]}}